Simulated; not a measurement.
{"formula": "WMoSn", "space_group": "I4/mmm", "property": "Bader charges", "method": {"name": "r²SCAN, with Bader's analysis of the density", "program": "our DFT code", "known_error": "In our tests on over 100 crystals, our DFT code's and VASP's mean charges of an element differed by 0.01 e in the median, and by about 0.3 e at most, in perchlorates, where our DFT code's match a calculation with all the electrons."}, "notes": ["A Bader charge is not an oxidation state: in a salt it's usually smaller, and in an alloy it also counts how the atoms share the space.", "Our own script averages the atoms' charges, and gives any maximum of the density on a bond between two like atoms of a non-metal or metalloid to those atoms.", "Electrons between the atoms, as in an electride, count as an atom's unless the density has a maximum there.", "The values leave out spin–orbit coupling.", "The remaining notes are on the crystal's structure and ground state.", "r²SCAN puts grey tin, the reference for Sn, about 0.1 eV per atom too far below white tin, the metal (against the real difference in Mehl et al., arXiv:2010.07168). So a metal's formation energy can be about 0.1 eV too high for each Sn atom, as our fit to measured intermetallics also finds, with a wide scatter. That changes its energy above the hull only where elemental Sn is a competing phase."], "structure": {"cell": {"a": 3.195, "c": 21.957}, "sites": [["W", "4e", 0, 0, 0.2126], ["Mo", "4e", 0, 0, 0.3529], ["Sn", "4e", 0, 0, 0.065]], "relaxed_in": "r²SCAN", "starting_structure": "a calculated one from the Alexandria database"}, "values": {"mean_charges_e": {"W": 0.06, "Mo": 0.01, "Sn": -0.07}, "mean_basin_volumes_Å3": {"W": 16.1, "Mo": 16.2, "Sn": 23.8}}, "ground_state": {"method": "r²SCAN", "program": "our DFT code", "energy_above_hull_meV_per_atom": 47, "magnetic_order": "none"}, "run_times": {"this_property": ["Our DFT code, r²SCAN single point with Bader charges (6 atoms, 1,024 k-points): 29 s on 4 vCPUs (AMD EPYC)."]}}